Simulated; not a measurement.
{"material": "Ge/Si₀.₅₉₃₇₅Ge₀.₂₈₁₂₅Sn₀.₁₂₅ on Ge(110)", "family": "junctions of silicon, germanium and tin", "design": {"substrate": "Ge", "face": "110", "first": "Ge", "second": "Si0.59375Ge0.28125Sn0.125"}, "junction": "Ge/Si₀.₅₉₃₇₅Ge₀.₂₈₁₂₅Sn₀.₁₂₅ on Ge(110)", "substrate": "Ge", "face": "110", "method": "VASP. Each layer is strained to the substrate's lattice and relaxed in r²SCAN+rVV10. Its band edges are HSE06's, plus the shift that spin–orbit coupling gives the valence edge in r²SCAN. A superlattice of the two, relaxed in r²SCAN, lines them up. An alloy's conduction edge is the centre of its lowest unfolded valley. Its valence edge comes from the centre of its cell's three top levels, split again by the standard three-band formula, with its parents' calculated splitting under this strain and the cell's own strength of spin–orbit coupling.", "check_against_measurements": {"summary": "Against 19 measured junctions on (001), the barrier for holes missed by 0.10 eV on average, which passed narrowly. Most were measured by only one laboratory each, 17 have pure silicon as one side, and only three differ in tin, by up to 10%. The four barriers for electrons all join silicon to alloys with at most 35% germanium, so those in germanium-rich or tin alloys are unchecked, as are junctions of germanium with its tin alloys, the (110) face and the gaps.", "properties": {"barrier for holes": {"bar": "met", "least_change_taken_as_resolved": "0.2 eV"}, "barrier for electrons": {"bar": "missed, with only four measured junctions against the six needed, though those were 0.05 eV off on average", "least_change_taken_as_resolved": "0.2 eV"}}}, "limits": "The atoms are at rest and the interfaces abrupt. Each layer is taken as coherent and uniform, whether or not it could be grown so. This method's gaps are mostly too small, by up to about 0.3 eV in cubic III–V compounds, 0.5 in cubic II–VI ones and 0.9 in ZnO, so it can close a narrow gap that is really open. Against the centre of the top levels in cells of 256 atoms, in r²SCAN without spin–orbit coupling, an alloy's valence edge was mostly within 0.04 eV, but up to 0.12 too low in alloys of very unlike anions, whose highest, partly localised level lay up to 0.18 above it. The small cell also mixes the valleys, so the conduction edge can lie 0.3 eV above the cell's lowest level, and is then uncertain by about 0.1.", "definition": "A barrier is the step in energy that a carrier meets in passing from the first layer into the second, as the mean of the superlattice's two interfaces. For electrons it is the second layer's conduction edge less the first's, and for holes the first layer's valence edge less the second's.", "barriers_eV": {"HSE06": {"electrons": -0.183, "holes": 0.263}, "HSE06 with spin–orbit coupling": {"electrons": -0.183, "holes": 0.293}}, "alignment_as_calculated": "of type II, with electrons in the second layer and holes in the first, whose edges lie 0.53 eV apart, though its smaller barrier is near enough to zero for the method's error to change the type", "first_layer": {"material": "Ge", "cell": "four atoms", "unstrained_a_by_Vegards_law_A": 5.65, "mean_strain_in_plane_percent": 0.0, "strain_along_growth_axis_percent": -0.0, "mean_tensile_stress_in_plane_GPa": -0.1, "mean_bond_lengths_A": {"Ge–Ge": 2.447}, "band_gap_eV": {"HSE06": 0.812, "HSE06 with spin–orbit coupling": 0.716}, "HSE06_valleys_above_conduction_edge_eV": {"L": [-0.0, -0.0, 0.0, 0.0], "Γ": [0.09], "Δ": [0.24, 0.24, 0.24], "X": [0.44, 0.44, 0.44]}, "r2SCAN_splitting_of_top_two_valence_bands_eV": 0.0, "structure_before_relaxing": {"cell_A": [[3.995, 0.0, 0.0], [0.0, 5.65, 0.0], [0.0, 0.0, 3.995]], "symbols": ["Ge", "Ge", "Ge", "Ge"], "positions_A": [[0.0, 0.0, 0.999], [0.0, 1.412, 2.996], [1.998, 2.825, 2.996], [1.998, 4.238, 0.999]]}, "structure_after_relaxing": {"cell_A": [[3.995, 0.0, 0.0], [0.0, 5.65, 0.0], [0.0, 0.0, 3.995]], "symbols": ["Ge", "Ge", "Ge", "Ge"], "positions_A": [[0.0, 0.0, 0.999], [0.0, 1.412, 2.996], [1.998, 2.825, 2.996], [1.998, 4.238, 0.999]]}}, "second_layer": {"material": "Si0.59375Ge0.28125Sn0.125", "cell": "one special quasirandom structure of 32 atoms", "unstrained_a_by_Vegards_law_A": 5.631, "mean_strain_in_plane_percent": 0.34, "strain_along_growth_axis_percent": -0.42, "mean_tensile_stress_in_plane_GPa": 0.8, "mean_bond_lengths_A": {"Ge–Ge": 2.477, "Ge–Sn": 2.585, "Si–Ge": 2.414, "Si–Si": 2.379, "Si–Sn": 2.548, "Sn–Sn": 2.711}, "band_gap_eV": {"HSE06": 0.891, "HSE06 with spin–orbit coupling": 0.826}, "HSE06_valleys_above_conduction_edge_eV": {"Δ": [0.06, 0.07, 0.0], "X": [0.11, 0.13, 0.04], "L": [0.38, 0.34, 0.46, 0.47], "Γ": [1.27]}, "splitting_of_top_two_valence_bands_from_its_parents_under_this_strain_eV": 0.029, "small_cells_own_highest_level_above_the_valence_edge_eV": 0.07, "structure_before_relaxing": {"cell_A": [[7.99, 0.0, 0.0], [0.0, 11.3, 0.0], [0.0, 0.0, 7.947]], "symbols": ["Si", "Si", "Si", "Sn", "Si", "Si", "Ge", "Si", "Si", "Ge", "Sn", "Sn", "Si", "Ge", "Si", "Ge", "Ge", "Si", "Si", "Si", "Sn", "Si", "Si", "Si", "Si", "Si", "Si", "Ge", "Ge", "Ge", "Ge", "Si"], "positions_A": [[0.0, 0.0, 0.993], [0.0, 1.412, 2.98], [1.998, 2.825, 2.98], [1.998, 4.238, 0.993], [0.0, 0.0, 4.967], [0.0, 1.412, 6.954], [1.998, 2.825, 6.954], [1.998, 4.238, 4.967], [0.0, 5.65, 0.993], [0.0, 7.062, 2.98], [1.998, 8.475, 2.98], [1.998, 9.888, 0.993], [0.0, 5.65, 4.967], [0.0, 7.062, 6.954], [1.998, 8.475, 6.954], [1.998, 9.888, 4.967], [3.995, 0.0, 0.993], [3.995, 1.412, 2.98], [5.993, 2.825, 2.98], [5.993, 4.238, 0.993], [3.995, 0.0, 4.967], [3.995, 1.412, 6.954], [5.993, 2.825, 6.954], [5.993, 4.238, 4.967], [3.995, 5.65, 0.993], [3.995, 7.062, 2.98], [5.993, 8.475, 2.98], [5.993, 9.888, 0.993], [3.995, 5.65, 4.967], [3.995, 7.062, 6.954], [5.993, 8.475, 6.954], [5.993, 9.888, 4.967]]}, "structure_after_relaxing": {"cell_A": [[7.99, 0.0, 0.0], [0.0, 11.3, 0.0], [0.0, 0.0, 7.93]], "symbols": ["Si", "Si", "Si", "Sn", "Si", "Si", "Ge", "Si", "Si", "Ge", "Sn", "Sn", "Si", "Ge", "Si", "Ge", "Ge", "Si", "Si", "Si", "Sn", "Si", "Si", "Si", "Si", "Si", "Si", "Ge", "Ge", "Ge", "Ge", "Si"], "positions_A": [[-0.107, 0.153, 0.993], [-0.04, 1.431, 3.01], [1.97, 2.751, 3.069], [1.992, 4.276, 1.023], [-0.073, 0.017, 4.967], [-0.091, 1.426, 6.914], [1.971, 2.757, 6.846], [1.973, 4.207, 4.923], [-0.138, 5.661, 0.973], [-0.153, 6.925, 2.988], [2.003, 8.338, 3.03], [1.979, 10.006, 0.893], [-0.032, 5.539, 4.96], [-0.016, 6.996, 6.914], [1.966, 8.374, 6.882], [1.869, 9.895, 5.064], [4.106, 0.171, 0.99], [4.023, 1.556, 2.936], [6.012, 2.876, 2.977], [6.01, 4.227, 0.973], [4.047, 0.008, 4.966], [4.067, 1.55, 6.984], [6.009, 2.877, 6.936], [6.023, 4.184, 4.971], [4.145, 5.693, 1.0], [4.162, 6.985, 2.981], [6.006, 8.463, 3.001], [6.025, 9.921, 1.027], [4.036, 5.561, 4.937], [4.01, 7.06, 6.922], [6.023, 8.498, 6.911], [6.105, 9.819, 4.92]]}}, "superlattice_before_relaxing": {"cell_A": [[7.99, 0.0, 0.0], [0.0, 11.3, 0.0], [0.0, 0.0, 31.841]], "symbols": ["Ge", "Ge", "Ge", "Ge", "Ge", "Ge", "Ge", "Ge", "Ge", "Ge", "Ge", "Ge", "Ge", "Ge", "Ge", "Ge", "Ge", "Ge", "Ge", "Ge", "Ge", "Ge", "Ge", "Ge", "Ge", "Ge", "Ge", "Ge", "Ge", "Ge", "Ge", "Ge", "Ge", "Ge", "Ge", "Ge", "Ge", "Ge", "Ge", "Ge", "Ge", "Ge", "Ge", "Ge", "Ge", "Ge", "Ge", "Ge", "Ge", "Ge", "Ge", "Ge", "Ge", "Ge", "Ge", "Ge", "Ge", "Ge", "Ge", "Ge", "Ge", "Ge", "Ge", "Ge", "Si", "Si", "Si", "Sn", "Si", "Si", "Ge", "Si", "Si", "Ge", "Sn", "Sn", "Si", "Ge", "Si", "Ge", "Ge", "Si", "Si", "Si", "Sn", "Si", "Si", "Si", "Si", "Si", "Si", "Ge", "Ge", "Ge", "Ge", "Si", "Si", "Si", "Si", "Sn", "Si", "Si", "Ge", "Si", "Si", "Ge", "Sn", "Sn", "Si", "Ge", "Si", "Ge", "Ge", "Si", "Si", "Si", "Sn", "Si", "Si", "Si", "Si", "Si", "Si", "Ge", "Ge", "Ge", "Ge", "Si"], "positions_A": [[7.99, 0.0, 0.999], [7.99, 1.412, 2.996], [1.998, 2.825, 2.996], [1.998, 4.238, 0.999], [7.99, 0.0, 4.994], [7.99, 1.412, 6.992], [1.998, 2.825, 6.992], [1.998, 4.238, 4.994], [7.99, 0.0, 8.989], [7.99, 1.412, 10.987], [1.998, 2.825, 10.987], [1.998, 4.238, 8.989], [7.99, 0.0, 12.984], [7.99, 1.412, 14.982], [1.998, 2.825, 14.982], [1.998, 4.238, 12.984], [7.99, 5.65, 0.999], [7.99, 7.062, 2.996], [1.998, 8.475, 2.996], [1.998, 9.888, 0.999], [7.99, 5.65, 4.994], [7.99, 7.062, 6.992], [1.998, 8.475, 6.992], [1.998, 9.888, 4.994], [7.99, 5.65, 8.989], [7.99, 7.062, 10.987], [1.998, 8.475, 10.987], [1.998, 9.888, 8.989], [7.99, 5.65, 12.984], [7.99, 7.062, 14.982], [1.998, 8.475, 14.982], [1.998, 9.888, 12.984], [3.995, 0.0, 0.999], [3.995, 1.412, 2.996], [5.993, 2.825, 2.996], [5.993, 4.238, 0.999], [3.995, 0.0, 4.994], [3.995, 1.412, 6.992], [5.993, 2.825, 6.992], [5.993, 4.238, 4.994], [3.995, 0.0, 8.989], [3.995, 1.412, 10.987], [5.993, 2.825, 10.987], [5.993, 4.238, 8.989], [3.995, 0.0, 12.984], [3.995, 1.412, 14.982], [5.993, 2.825, 14.982], [5.993, 4.238, 12.984], [3.995, 5.65, 0.999], [3.995, 7.062, 2.996], [5.993, 8.475, 2.996], [5.993, 9.888, 0.999], [3.995, 5.65, 4.994], [3.995, 7.062, 6.992], [5.993, 8.475, 6.992], [5.993, 9.888, 4.994], [3.995, 5.65, 8.989], [3.995, 7.062, 10.987], [5.993, 8.475, 10.987], [5.993, 9.888, 8.989], [3.995, 5.65, 12.984], [3.995, 7.062, 14.982], [5.993, 8.475, 14.982], [5.993, 9.888, 12.984], [7.883, 0.153, 16.974], [7.95, 1.431, 18.99], [1.97, 2.751, 19.05], [1.992, 4.276, 17.004], [7.917, 0.017, 20.948], [7.9, 1.426, 22.894], [1.971, 2.757, 22.827], [1.973, 4.207, 20.903], [7.852, 5.661, 16.954], [7.838, 6.925, 18.968], [2.003, 8.338, 19.011], [1.979, 10.006, 16.874], [7.959, 5.539, 20.94], [7.975, 6.996, 22.895], [1.966, 8.374, 22.863], [1.869, 9.895, 21.045], [4.106, 0.171, 16.97], [4.023, 1.556, 18.917], [6.012, 2.876, 18.958], [6.01, 4.227, 16.953], [4.047, 0.008, 20.947], [4.067, 1.55, 22.964], [6.009, 2.877, 22.917], [6.023, 4.184, 20.952], [4.145, 5.693, 16.98], [4.162, 6.985, 18.962], [6.006, 8.463, 18.982], [6.025, 9.921, 17.008], [4.036, 5.561, 20.918], [4.01, 7.06, 22.903], [6.023, 8.498, 22.891], [6.105, 9.819, 20.901], [7.883, 0.153, 24.904], [7.95, 1.431, 26.921], [1.97, 2.751, 26.98], [1.992, 4.276, 24.934], [7.917, 0.017, 28.878], [7.9, 1.426, 30.824], [1.971, 2.757, 30.757], [1.973, 4.207, 28.834], [7.852, 5.661, 24.884], [7.838, 6.925, 26.898], [2.003, 8.338, 26.941], [1.979, 10.006, 24.804], [7.959, 5.539, 28.871], [7.975, 6.996, 30.825], [1.966, 8.374, 30.793], [1.869, 9.895, 28.975], [4.106, 0.171, 24.9], [4.023, 1.556, 26.847], [6.012, 2.876, 26.888], [6.01, 4.227, 24.883], [4.047, 0.008, 28.877], [4.067, 1.55, 30.894], [6.009, 2.877, 30.847], [6.023, 4.184, 28.882], [4.145, 5.693, 24.91], [4.162, 6.985, 26.892], [6.006, 8.463, 26.912], [6.025, 9.921, 24.938], [4.036, 5.561, 28.848], [4.01, 7.06, 30.833], [6.023, 8.498, 30.822], [6.105, 9.819, 28.831]]}, "superlattice_after_relaxing": {"cell_A": [[7.99, 0.0, 0.0], [0.0, 11.3, 0.0], [0.0, 0.0, 31.841]], "symbols": ["Ge", "Ge", "Ge", "Ge", "Ge", "Ge", "Ge", "Ge", "Ge", "Ge", "Ge", "Ge", "Ge", "Ge", "Ge", "Ge", "Ge", "Ge", "Ge", "Ge", "Ge", "Ge", "Ge", "Ge", "Ge", "Ge", "Ge", "Ge", "Ge", "Ge", "Ge", "Ge", "Ge", "Ge", "Ge", "Ge", "Ge", "Ge", "Ge", "Ge", "Ge", "Ge", "Ge", "Ge", "Ge", "Ge", "Ge", "Ge", "Ge", "Ge", "Ge", "Ge", "Ge", "Ge", "Ge", "Ge", "Ge", "Ge", "Ge", "Ge", "Ge", "Ge", "Ge", "Ge", "Si", "Si", "Si", "Sn", "Si", "Si", "Ge", "Si", "Si", "Ge", "Sn", "Sn", "Si", "Ge", "Si", "Ge", "Ge", "Si", "Si", "Si", "Sn", "Si", "Si", "Si", "Si", "Si", "Si", "Ge", "Ge", "Ge", "Ge", "Si", "Si", "Si", "Si", "Sn", "Si", "Si", "Ge", "Si", "Si", "Ge", "Sn", "Sn", "Si", "Ge", "Si", "Ge", "Ge", "Si", "Si", "Si", "Sn", "Si", "Si", "Si", "Si", "Si", "Si", "Ge", "Ge", "Ge", "Ge", "Si"], "positions_A": [[7.991, 0.015, 0.918], [7.988, 1.405, 2.948], [2.001, 2.815, 2.977], [1.983, 4.229, 0.985], [7.987, -0.001, 4.961], [7.988, 1.413, 6.967], [1.996, 2.827, 6.965], [1.995, 4.238, 4.967], [7.99, 0.004, 8.978], [8.0, 1.406, 10.997], [1.999, 2.834, 10.963], [1.997, 4.235, 8.962], [7.987, -0.008, 13.011], [7.938, 1.425, 15.016], [2.001, 2.762, 14.913], [1.996, 4.237, 12.967], [7.991, 5.647, 0.997], [7.987, 7.08, 2.976], [2.0, 8.487, 2.98], [1.991, 9.868, 0.966], [7.986, 5.654, 4.968], [7.988, 7.056, 6.975], [1.996, 8.469, 6.964], [1.998, 9.887, 4.977], [7.99, 5.646, 8.978], [8.001, 7.065, 10.973], [1.998, 8.487, 10.932], [1.999, 9.894, 8.945], [7.988, 5.662, 12.981], [7.947, 7.056, 15.002], [2.004, 8.398, 14.886], [2.0, 9.864, 12.938], [3.988, 0.017, 0.967], [3.993, 1.392, 2.989], [5.985, 2.819, 2.954], [6.002, 4.231, 0.944], [3.996, -0.003, 4.989], [3.998, 1.418, 6.975], [5.994, 2.831, 6.966], [5.992, 4.234, 4.957], [3.998, 0.004, 8.969], [3.99, 1.408, 10.973], [5.995, 2.812, 10.981], [5.995, 4.229, 8.978], [4.003, -0.015, 12.964], [4.05, 1.434, 14.928], [5.991, 2.905, 14.984], [6.0, 4.258, 12.957], [3.988, 5.646, 0.945], [3.993, 7.058, 2.955], [5.984, 8.488, 2.955], [5.993, 9.892, 0.941], [3.996, 5.652, 4.965], [3.997, 7.057, 6.975], [5.994, 8.474, 6.972], [5.99, 9.884, 4.97], [3.997, 5.647, 8.983], [3.988, 7.063, 10.988], [5.995, 8.464, 10.975], [5.993, 9.886, 8.976], [4.003, 5.656, 13.001], [4.047, 7.046, 15.034], [5.996, 8.536, 15.006], [5.996, 9.883, 12.967], [7.878, 0.139, 17.052], [7.951, 1.437, 19.037], [1.968, 2.759, 19.068], [2.002, 4.284, 17.017], [7.919, 0.021, 20.98], [7.903, 1.425, 22.918], [1.972, 2.756, 22.853], [1.974, 4.205, 20.929], [7.85, 5.666, 16.962], [7.837, 6.91, 18.993], [1.999, 8.329, 19.019], [1.978, 10.019, 16.892], [7.96, 5.534, 20.967], [7.978, 6.999, 22.911], [1.967, 8.381, 22.888], [1.869, 9.896, 21.058], [4.113, 0.153, 16.994], [4.026, 1.573, 18.918], [6.018, 2.881, 18.996], [6.002, 4.236, 17.007], [4.047, 0.012, 20.946], [4.066, 1.543, 22.977], [6.008, 2.872, 22.942], [6.021, 4.184, 20.986], [4.152, 5.696, 17.038], [4.165, 6.989, 19.007], [6.013, 8.454, 19.023], [6.023, 9.915, 17.064], [4.034, 5.56, 20.949], [4.008, 7.063, 22.921], [6.023, 8.499, 22.91], [6.109, 9.824, 20.927], [7.881, 0.15, 24.915], [7.944, 1.436, 26.914], [1.97, 2.742, 27.004], [1.993, 4.278, 24.963], [7.92, 0.027, 28.856], [7.944, 1.417, 30.792], [1.967, 2.818, 30.825], [1.974, 4.208, 28.85], [7.852, 5.665, 24.898], [7.829, 6.924, 26.915], [2.003, 8.33, 27.011], [1.974, 9.993, 24.855], [7.962, 5.529, 28.878], [8.02, 7.003, 30.807], [1.963, 8.448, 30.88], [1.869, 9.927, 29.028], [4.101, 0.165, 24.916], [4.03, 1.56, 26.856], [6.013, 2.886, 26.895], [6.009, 4.233, 24.897], [4.048, 0.025, 28.895], [4.02, 1.529, 30.948], [6.007, 2.807, 30.846], [6.017, 4.164, 28.905], [4.145, 5.697, 24.92], [4.169, 6.985, 26.895], [6.005, 8.472, 26.923], [6.024, 9.921, 24.951], [4.028, 5.556, 28.835], [3.961, 7.077, 30.784], [6.021, 8.438, 30.799], [6.105, 9.821, 28.846]]}, "run_times": ["r²SCAN+rVV10 relaxation of a strained layer in VASP, 2 runs (4 to 32 atoms): 65 to 1,286 s each on 16 vCPUs (Intel Xeon).", "r²SCAN and HSE06 levels of a strained layer in VASP, 2 runs (4 to 32 atoms): 246 to 1,055 s each on 16 vCPUs (AMD EPYC, Intel Xeon).", "r²SCAN levels of a strained layer, without and with spin–orbit coupling, in VASP, 2 runs (4 to 32 atoms): 62 to 434 s each on 16 vCPUs (Intel Xeon).", "r²SCAN relaxation of the superlattice in VASP (128 atoms): 2,103 s on 60 vCPUs (AMD EPYC)."]}